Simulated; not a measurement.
{"formula": "ScFeRh2", "space_group": "P4/mmm", "property": "altermagnetism and spin splitting", "method": {"name": "r²SCAN", "program": "dft", "known_error": "Its classing of a given order agreed with a second analysis for all 137 antiferromagnets in our tests, so it is as sure as the calculated order and structure."}, "notes": ["These values belong to the calculated collinear order, which may well not be the real one, and another order would have others.", "The remaining notes are on the crystal's structure and ground state.", "r²SCAN puts the magnetic metals Cr, Fe and Co too low in energy beside many of their compounds, so one that has been made can seem unstable, most of all where that element is among its competing phases.", "r²SCAN can give a metal moments that are too large, or that the real one lacks, and can choose the wrong order."], "caution": "The crystal's structure or ground state is in some doubt; see the notes after the results.", "structure": {"cell": {"a": 4.301, "c": 3.196}, "sites": [["Sc", "1a", 0, 0, 0], ["Fe", "1c", 0.5, 0.5, 0], ["Rh", "2e", 0, 0.5, 0.5]], "relaxed_in": "r²SCAN", "starting_structure": "a calculated one from the Alexandria database"}, "values": {"is_altermagnet": false, "largest_spin_moment_within_a_sphere_μB": 3.48}, "ground_state": {"method": "r²SCAN", "program": "dft", "energy_above_hull_meV_per_atom": 35, "magnetic_order": "antiferromagnetic", "kind_of_order_is_decided_in_this_method": false}, "notes_on_the_results": {"notes": ["In the calculated order, spins are parallel out to 3.20 Å, and opposed in all of the Fe–Fe pairs at 4.30 Å and in all at 5.36 Å. The real crystal's pattern can be another.", "It isn't an altermagnet, since a translation takes one spin's atoms to the other's, which makes the two spins' bands the same at every k-point. None of the orders that were searched is one.", "The remaining notes are on the crystal's structure and ground state.", "The magnetic order is undecided, since the lowest states are too close to rank with confidence."]}}